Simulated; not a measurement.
{"formula": "Tb2S3", "space_group": "Pnma", "property": "point defect", "of": {"defect": "Ho on Tb's site", "site": ["Tb", "4c", 0.01, 0.25, 0.1866]}, "method": {"name": "HSE06 supercell at one k-point, with the atoms held where r²SCAN left them after a search in PBEsol, and corrected for its size, with the 4f electrons of Ho held in the core, as many as Ho³⁺ has", "program": "VASP 6.6.1, with our DFT code for the band gap and the permittivities, and pydefect 0.10.1 for the correction", "known_error": "This sort of defect wasn't checked systematically, but donors' levels deeper than 0.1 eV were 0.3 eV from measured ones on average, and anion vacancies' 0.5 eV; any level at which the 4f shell of Ho gains or loses an electron is missing, and so is any charge that needs one."}, "notes": ["The 4f electrons of Ho are held in the core, so any band edge, level or trapping that they would bring is left out.", "An electron that might trap itself beside it wasn't sought. Only the nearest neighbours are listed, so longer bonds may be left out.", "The remaining notes are on the crystal's structure and ground state.", "Tb is calculated as trivalent, with its 4f electrons held in the core, so their moment and levels are left out. Its PAW file is pslibrary's, regenerated with an added f projector that was set by agreement with VASP."], "structure": {"cell": {"a": 10.676, "b": 3.886, "c": 10.503}, "sites": [["Tb", "4c", 0.01, 0.25, 0.1866], ["Tb", "4c", 0.1919, 0.25, 0.504], ["S", "4c", 0.1193, 0.25, 0.9444], ["S", "4c", 0.2724, 0.25, 0.1961], ["S", "4c", 0.454, 0.25, 0.8731]], "relaxed_in": "r²SCAN", "starting_structure": "a calculated one from the Materials Project"}, "values": {"host_band_gap_eV": 1.32, "stable_charges": [0], "transition_levels": []}, "ground_state": {"method": "r²SCAN", "program": "our DFT code", "energy_above_hull_meV_per_atom": 0, "magnetic_order_without_4f_moments": "none"}, "notes_on_the_results": {"notes": ["Charges from +2 to −2 were calculated, in a supercell of 60 atoms whose images lie 10.5 Å apart. There, at one mean-value k-point, away from Γ, VASP relaxed 17 defect structures with PBEsol, and then, with r²SCAN, the best at each charge that the defect held. A relaxation stops, often at its first step in the second functional, once it is predicted to gain under 4 meV more in the first or 8 meV in the second, and that gain is counted. One that runs out of steps may have up to 50 meV left. The size correction (after Kumagai and Oba) uses a static permittivity of 16.9 to 18.4 by axis. Of two sites it is on the one that is lowest at a charge of 0, by 0.05 eV in PBEsol. Its other charges were started only there, and on another site its levels may differ.", "VASP then ran HSE06 on one of the defect's structures and on the perfect cell, with the atoms held. Those are the states that were stable in r²SCAN or might become so, and the hybrid hasn't tested any other charge. The valence-band top is the perfect cell's highest level, moved by r²SCAN's step from its k-point to the true top, and the gap of 1.3 eV is HSE06's by our DFT code. The 4f electrons of Tb are held in the core, so any band edge, level or trapping that they would bring is left out.", "The defect is neutral at every Fermi level, with no level found in the gap. No positive state was found to be stable in the gap. No negative state was found to be stable in the gap.", "Counting from the valence-band top, the study from r²SCAN's energies, in the same gap, has no level in the gap.", "At a charge of 0, it has 7 S at 2.73 to 2.80 Å, where Tb had 7 S at 2.75 to 2.82 Å.", "The remaining notes are on the crystal's structure and ground state.", "At its size, the gap in r²SCAN is typically 20 to 40% too narrow, by our tests, and can be under half the real one."]}, "run_times": {"this_property": ["Our DFT code, r²SCAN single point (20 atoms, 24 k-points): 10 s on 4 vCPUs (AMD EPYC).", "Our DFT code, HSE06 single point (20 atoms, 32 k-points): 84 s on 32 vCPUs (AMD EPYC).", "Our DFT code, r²SCAN single point with band energies (20 atoms, 48 k-points, bands at 4 k-points): 20 s on 4 vCPUs (AMD EPYC).", "Our DFT code, r²SCAN DFPT Γ-point phonons, permittivity and Born charges with their ground state (20 atoms, 72 k-points, 432-point k-mesh for the field's response in a reduced basis): 13 min on 16 vCPUs (AMD EPYC).", "pydefect, finite-size charge corrections, 19 runs: 2 to 6 s each on 4 vCPUs (AMD EPYC), summing to 66 s.", "Its runs, timed or not, include those on the perfect crystal, and the semilocal search for the defect's structures."]}}